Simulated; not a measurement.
{"formula": "Bi2PdIrO8", "space_group": "P2/m", "property": "Mössbauer parameters", "of": {"nucleus": "193Ir"}, "method": {"name": "r²SCAN", "program": "dft", "known_error": "These runs use the DFT code's usual PAW data, as the ground state did."}, "notes": ["The hyperfine field rests on the calculated magnetic order, leaves out its orbital and dipolar parts, which can be as large, and isn't given as a value. It has hardly been tested at this nucleus, and may be several times off.", "Spin–orbit coupling is left out, which can move the gradients at and beside Bi and Ir. In our tests it moved some heavy elements' by next to nothing, and Bi's in Bi₂Se₃ by over half.", "The gradients are those of the magnetic state, whose order, uneven filling of the orbitals or slight distortion can give a site a gradient or an asymmetry that the structure's symmetry forbids.", "The gradient at Ir depends on how its open d shell is filled, which spin–orbit coupling, left out here, can change. In our tests on four salts of Fe with nearly degenerate d orbitals, the splittings were mostly 1.6 to 3 times too large.", "The remaining notes are on the crystal's structure and ground state.", "Without a U, r²SCAN can turn an insulating oxide or halide with moments into a metal.", "The magnetic orders were compared without spin–orbit coupling, which is strong on Ir, and can change which is lowest.", "r²SCAN can give a metal moments that are too large, or that the real one lacks, and can choose the wrong order."], "values": {"sites": {"Ir": {"isomer_shift_mm_per_s": 0.01, "quadrupole_splitting_mm_per_s": 1.69, "Vzz_1e21_V_per_m2": 10.7, "asymmetry": 0.41, "Vzz_axis": "at 89° to its shortest bond (to O)", "contact_hyperfine_field_T": null}}}, "structure": {"cell": {"a": 4.852, "b": 6.651, "c": 4.885, "beta": 90.67}, "sites": [["Bi", "2i", 0, 0.2473, 0], ["Pd", "1g", 0.5, 0, 0.5], ["Ir", "1h", 0.5, 0.5, 0.5], ["O", "2m", 0.2145, 0, 0.201], ["O", "2n", 0.2343, 0.5, 0.2135], ["O", "4o", 0.3179, 0.2575, 0.6647]], "relaxed_in": "r²SCAN", "starting_structure": "a calculated one from the Alexandria database"}, "ground_state": {"method": "r²SCAN", "program": "dft", "energy_above_hull_meV_per_atom": 118, "magnetic_order": "antiferromagnetic"}, "notes_on_the_results": {"notes": ["The parameters are for atoms at rest. Velocities are for the γ ray of 73 keV. The splitting has the sign of eQVzz, for the ground level's tabulated quadrupole moment Q of +751 mb (Stone, IAEA, INDC(NDS)-0833, 2021).", "At Ir the calculation gives a contact hyperfine field of size 42.6 T.", "By Löwdin's projections in the DFT code, Ir's d orbitals hold 6.76 electrons, and dxy + dx²−y² − (dxz + dyz)/2 − dz² is −0.32, with z along the axis of Vzz. These counts move charge from anions to cations, so they compare only between sites with like neighbours, and to about 0.03 electron. A positive imbalance makes Vzz more positive, but uneven p orbitals, which aren't counted, often outweigh it.", "The isomer shift is against Ir metal, from the density at the nucleus by a straight line that is fitted to the measured shifts of 7 sites. So few sites make the known error itself unsure, and five of them are complex ions, which we calculated in salts of our own choice."]}, "run_times": {"this_property": ["r²SCAN single point with electric field gradients (24 atoms, 600 k-points, spin-polarised): 3.6 min on 16 vCPUs (Intel Xeon).", "r²SCAN single point with electric field gradients on a coarser k-mesh as a check (24 atoms, 288 k-points, spin-polarised): 2.1 min on 16 vCPUs (Intel Xeon).", "r²SCAN single point (24 atoms, 288 k-points, spin-polarised): 42 s on 16 vCPUs (AMD EPYC).", "Together these used 1.7 vCPU-hours."]}}